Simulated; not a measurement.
{"formula": "MgV2O6", "space_group": "Amm2", "property": "effective masses", "method": {"name": "r²SCAN without spin–orbit coupling or phonons, as the bare bands' conductivity masses, averaged over each edge's carriers at 300 K", "program": "The DFT code and BoltzTraP2 26.3.1", "known_error": "We have no test on bands as narrow as its holes', whose masses depend strongly on the functional, and whose real carriers often hop as small polarons, while in our tests the electrons' masses of 12 semiconductors were 8% off HSE06's."}, "notes": ["A carrier's mass is the harmonic mean over directions.", "The distance to the next band is the least at one k-point, among the states within 0.1 eV of the edge.", "Coordinates of k are in the reciprocal axes of the conventional cell.", "The remaining notes are on the crystal's structure and ground state.", "In our tests on thirteen oxides of pentavalent V, the gap in r²SCAN was from 13% narrower than the measured one to 30% wider, and more often wider."], "caution": "The crystal's structure or ground state is in some doubt; see the notes after the results.", "values": {"electron_mass_mₑ": 2.4, "electron_masses_by_direction_mₑ": {"along b": 1.7, "along a": 1.7, "along c": 19}, "electron_density_of_states_mass_mₑ": 3.2, "effective_density_of_conduction_states_at_300_K_per_cm3": 1.4e+20, "conduction_bottom_at": "Γ", "distance_to_the_next_conduction_band_eV": 0.56, "hole_mass_mₑ": 3.5, "hole_masses_by_direction_mₑ": {"along a": 1.4, "along c": 12, "along b": 37}, "hole_density_of_states_mass_mₑ": 10, "effective_density_of_valence_states_at_300_K_per_cm3": 8.2e+20, "valence_top_at": "zone-boundary point k = (0, 0, 1)", "distance_to_the_next_valence_band_eV": 0.09}, "structure": {"cell": {"a": 5.134, "b": 5.42, "c": 9.587}, "sites": [["Mg", "2a", 0, 0, 0], ["V", "2a", 0, 0, 0.3756], ["V", "2b", 0.5, 0, 0.4986], ["O", "2a", 0, 0, 0.205], ["O", "2b", 0.5, 0, 0.6624], ["O", "8f", 0.2426, 0.2228, 0.44]], "relaxed_in": "r²SCAN", "starting_structure": "a calculated one from the Materials Project"}, "ground_state": {"method": "r²SCAN", "program": "dft", "energy_above_hull_meV_per_atom": 81, "magnetic_order": "none"}, "notes_on_the_results": {"notes": ["The remaining notes are on the crystal's structure and ground state.", "The crystal lies 81 meV per atom above another structure of this formula, one built by analogy with a form of NiV₂O₆, in space group C2/c.", "Another structure of this formula, a measured one (COD 1522587) in space group C2/m, lies 68 meV per atom below the crystal."]}, "run_times": {"this_property": ["r²SCAN single point with band energies (9 atoms, 72 k-points, bands at 84 k-points): 12 s on 4 vCPUs (AMD EPYC).", "r²SCAN single point with band energies, 4 runs (9 atoms, 72 k-points): from 8 s (bands at 255 k-points) to 11 s (bands at 320 k-points) on 16 vCPUs (AMD EPYC), summing to 36 s.", "BoltzTraP2, band interpolation and Boltzmann transport (9 atoms, 5 bands, 566 irreducible k-points): 9 s on 4 vCPUs (AMD EPYC).", "Together these used 11 vCPU-minutes."]}}